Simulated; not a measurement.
{"formula": "MgPd5Bi", "space_group": "P4/mmm", "property": "relaxed structure and formation energy", "method": {"name": "r²SCAN", "program": "dft", "known_error": "On alloys and other crystals with few anions or none in our tests, it missed measured formation enthalpies by 0.05 eV per atom and volumes by 1.5% on average. Its competing phases and elements may have used any of our builds. Put on one zero, their energies agreed within 0.13 meV per atom in nine of ten, but about one magnetic run in fifty ended in another state."}, "notes": ["A learned potential took the relaxation's first steps, and DFT finished it. No distortion of lower symmetry was looked for, except any that an order of spins or orbitals brings, so the crystal may be unstable against one.", "The values with spin–orbit coupling rest on a further run, with no atom moved. All the others leave it out. In our tests on four compounds of Pb, formation energies lay 0.12 eV per atom below measured enthalpies on average without the coupling, and 0.03 below with it.", "The hull is built from a list of measured and predicted phases of these elements, in the same method. Most of those were relaxed by a learned potential and then loosely by DFT, which in a few left the potential's cell as it was.", "In our tests the cohesive energies of 22 transition metals missed by 0.4 eV per atom on average, and a compound carries its elements' errors in proportion.", "Without spin–orbit coupling, which lowers free atoms of Tl, Pb, Bi and Po, the cohesive energy is too high.", "The states at the Fermi level are averaged over about 0.1 eV.", "A label such as Pd1 counts that element's sites, in the structure's order.", "The formation energy is relative to hcp Mg, fcc Pd (ferromagnetic in r²SCAN, unlike the real metal; the moments lower that metal by about 10 meV per Pd atom) and rhombohedral Bi.", "Our list of phases has no other structure of this formula, so none was compared."], "structure": {"cell": {"a": 3.98, "c": 7.706}, "sites": [["Mg", "1a", 0, 0, 0], ["Pd", "1c", 0.5, 0.5, 0], ["Pd", "4i", 0, 0.5, 0.2517], ["Bi", "1d", 0.5, 0.5, 0.5]], "relaxed_in": "r²SCAN", "before_relaxation": {"source": "a calculated one, made by putting other elements into a structure from the Materials Project or the Crystallography Open Database and relaxing it with the learned potential PET-OMat", "space_group": "P4/mmm", "cell": {"a": 4.044, "c": 7.676}, "sites": [["Mg", "1a", 0, 0, 0], ["Pd", "1c", 0.5, 0.5, 0], ["Pd", "4i", 0, 0.5, 0.2526], ["Bi", "1d", 0.5, 0.5, 0.5]]}}, "values": {"formation_energy_eV_per_atom": -0.391, "energy_above_hull_meV_per_atom": 10, "cohesive_energy_eV_per_atom": 3.89, "band_gap_eV": 0.0, "states_at_fermi_level_per_eV_per_atom": 0.35, "unenhanced_sommerfeld_coefficient_mJ_per_K2_per_mol_of_atoms": 0.83, "density_g_per_cm3": 10.41, "volume_Å3_per_atom": 17.44, "magnetic_order": "none", "formation_energy_with_spin_orbit_eV_per_atom": -0.366, "band_gap_with_spin_orbit_eV": 0.0, "states_at_fermi_level_with_spin_orbit_per_eV_per_atom": 0.38, "dimensions_of_bonding": 3, "is_polar": false, "nearest_neighbours_Å": {"Pd–Bi": 2.76, "Mg–Pd": 2.78, "Pd–Pd": 2.78}, "neighbours": {"Mg": "12 Pd (8 at 2.78 and 4 at 2.81 Å) [cuboctahedron]", "Pd1": "8 Pd at 2.78 Å and 4 Mg at 2.81 Å [cuboctahedron]", "Pd2": "2 Bi at 2.76 Å, 2 Mg at 2.78 Å and 6 Pd (2 at 2.78 and 4 at 2.81 Å)", "Bi": "8 Pd at 2.76 Å [distorted cube]"}, "shortest_distances_of_other_pairs_Å": {"Mg–Mg": 3.98, "Bi–Bi": 3.98}, "lowest_mixture_of_other_formulas": [{"formula": "MgPd9Bi2", "space_group": "P4/mmm", "share_of_atoms": 0.429, "formation_energy_eV_per_atom": -0.335, "structure_is_from": "Alexandria"}, {"formula": "MgPd6Bi", "space_group": "P4/mmm", "share_of_atoms": 0.286, "formation_energy_eV_per_atom": -0.375, "structure_is_from": "Alexandria"}, {"formula": "Mg2Pd5Bi", "space_group": "Pbam", "share_of_atoms": 0.286, "formation_energy_eV_per_atom": -0.527, "structure_is_by_analogy": true}], "energy_above_that_mixture_meV_per_atom": 10}, "notes_on_the_results": {"notes": ["The relaxed crystal is itself among the listed phases, one built by analogy with a form of MgPd₅P.", "No lower state came from starting with parallel spins."]}, "run_times": {"relaxation_and_ground_state": ["r²SCAN single point, 5 runs (7 atoms): from 8 s (64 k-points, spin-polarised) to 14 s (810 k-points) on 4 vCPUs (AMD EPYC), summing to 52 s.", "r²SCAN relaxation (7 atoms, 294 k-points, 6 steps): 13 s on 4 vCPUs (AMD EPYC).", "r²SCAN single point with band energies (7 atoms, 384 k-points, bands at 186 k-points): 15 s on 4 vCPUs (AMD EPYC).", "r²SCAN single point with density of states (7 atoms, 144 k-points, 1,152-point k-mesh for the density of states): 13 s on 4 vCPUs (AMD EPYC).", "r²SCAN+SOC single point with density of states (7 atoms, 144 k-points, 1,152-point k-mesh for the density of states): 15 s on 16 vCPUs (AMD EPYC).", "Together these used 10 vCPU-minutes."]}}